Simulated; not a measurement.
{"material": "amorphous SiO₂/largely crystalline HfO₂ with an oxide layer of 75% U and 25% Te", "family": "dipole layers between amorphous silica and largely crystalline hafnia", "design": {"dopant": "Te", "codopant": "U", "share": 75}, "added_cations_1e14_per_cm2": {"Te": 1.81, "U": 5.44}, "method": "Learned potentials made this structure. NEP89 quenched the two films, and PET-MAD relaxed them, and then, with every mass set to 25 u, melted the middle of the stack at 5000 K, held it at 3200 K for 4.5 ps, cooled it to 1400 K in 9 ps and then to 100 K, and relaxed it. r²SCAN at 500 eV (PAW, Γ point, dipole correction) then relaxed it for up to 12 steps, towards 0.12 eV/Å. Atoms tagged 0 stayed where the potentials put them, and those tagged 2 moved as one body. The undoped stacks' and crystalline oxides' values were calculated beforehand in the DFT code, with the same PAW files. A threshold shift is the vacuum step of a blank, which is the same stack with a layer of HfO₂, less this stack's.", "check_against_measurements": "This method missed its check: for six elements, differences between mean shifts were 0.32 V off, where 0.25 was allowed and predicting no change gives 0.44. That supports a large change's direction, and not its size. The other quantities are unchecked. No measured shift was compared for Te. No measured shift was compared for U.", "limits": "There is no silicon channel, gate metal or fixed charge, and the layer was put at the interface by hand. The potentials have no explicit long-range electrostatics. PET-MAD's energies favour large dipoles more than r²SCAN's do, so it probably exaggerates differences between layers. The slab's free faces can set its gap. The melt's height is fixed by an assumed volume for each oxide, which the added thickness mostly repeats.", "note": "This is one small glass. Its step scatters from glass to glass by 0.6 to 1.2 V, depending on the layer, so only the mean of many is a prediction. A state's shares are as the DFT code divides it among the atoms, and another division would give other shares.", "zero_of_the_shifts": "The blank only adds HfO₂ to HfO₂, which should shift nothing, yet its vacuum step lies 0.26 ± 0.05 V from that of the stack with no layer, for an unknown cause. So the zero of these shifts is unsure by about that much, and those from the blank were mostly more negative than the measured ones.", "threshold_shift_of_all_cells_V": {"mean": -0.305, "standard_error": 0.071, "cells": 121, "mean_from_the_stack_with_no_layer": -0.029}, "r2SCAN": {"vacuum_step_hafnia_less_silica_eV": -1.185, "slab_gap_eV": 1.28, "highest_filled_state_shares": {"O": 0.95, "Si": 0.0, "Hf": 0.05, "U": 0.0, "Te": 0.0}, "lowest_empty_state_shares": {"O": 0.09, "Si": 0.0, "Hf": 0.0, "U": 0.91, "Te": 0.0}, "threshold_shift_V": 0.219, "largest_force_left_eV_per_angstrom": 0.111, "dopants": {"Te": {"effective_coordination_number": 3.42, "oxygen_bond_angstrom": 1.925, "share_of_its_oxygens_on_Si": 0.0, "share_of_its_oxygens_on_Hf": 0.57}, "U": {"effective_coordination_number": 4.18, "oxygen_bond_angstrom": 1.988, "share_of_its_oxygens_on_Si": 0.32, "share_of_its_oxygens_on_Hf": 0.24}}, "Si_O_Si_bridges": 44, "oxygens_on_one_Si": 8, "O_O_bonds": 0}, "HSE06_on_that_structure": {"vacuum_step_hafnia_less_silica_eV": -1.26, "slab_gap_eV": 2.722}, "structure_from_the_learned_potentials": {"cell_angstrom": [10.5, 10.5, 30.0], "elements": "O Si Si Si O O O Si O O O O O O O Si O O Si Si O O Si O O Si O O Si O Si O Si O Si O O O Si O O O O O Si Si O O O Si O O O O Si O O Si O O O O O Si O Si O Si Si Si O O O O Hf O O O Hf Hf O Hf O Hf Hf O O Hf O O O O Hf O O O O Hf Hf O O O Hf O O Hf O O O O Hf O Hf Hf O O Hf Hf Hf O O O O O O O O O Hf O O Hf Hf Hf Hf O O O O Hf O O O O O O O O O O O O U O O U U O U U O O O O O Te O O O O Te O U O", "tags": "000101011001010100111011011100010111100000010000100101010111101011000101121212111112222212121112122222221121222112121211212212111121221211222111111111111111111111111111111111", "positions_angstrom": [[7.743, 0.365, 5.358], [9.655, 6.299, 7.976], [7.18, 1.645, 6.233], [8.715, 7.229, 10.885], [1.966, 5.513, 5.56], [2.73, 3.895, 9.524], [10.245, 7.582, 7.191], [2.526, 9.208, 10.066], [2.0, 0.148, 10.652], [6.762, 8.245, 5.163], [7.498, 1.3, 7.811], [10.028, 0.212, 10.396], [8.402, 5.485, 7.326], [3.382, 9.315, 12.872], [0.429, 5.288, 7.898], [9.844, 9.824, 11.743], [3.124, 0.401, 6.584], [3.268, 7.054, 7.322], [1.894, 6.49, 11.707], [1.838, 3.718, 10.889], [3.24, 5.337, 15.146], [9.973, 4.476, 5.606], [4.832, 6.163, 11.127], [5.164, 7.484, 12.014], [5.882, 6.712, 7.15], [7.198, 5.158, 12.614], [7.397, 8.167, 10.771], [7.177, 10.489, 9.918], [1.796, 0.036, 7.454], [5.55, 1.588, 6.033], [4.544, 6.226, 7.908], [1.916, 7.816, 10.696], [3.195, 3.532, 8.0], [9.198, 6.685, 9.456], [9.13, 3.595, 13.808], [0.412, 10.088, 12.919], [10.169, 2.422, 13.294], [1.057, 1.199, 8.348], [6.973, 10.341, 8.36], [4.412, 6.795, 5.024], [4.245, 4.676, 7.526], [9.366, 8.758, 5.172], [4.045, 2.17, 8.109], [3.382, 7.554, 21.32], [7.913, 9.271, 5.752], [8.308, 4.665, 5.928], [7.144, 5.593, 5.125], [2.264, 9.379, 8.499], [3.365, 5.794, 11.66], [2.872, 6.86, 5.744], [5.365, 10.351, 8.002], [4.782, 6.376, 9.512], [7.734, 9.245, 7.401], [5.845, 9.966, 12.138], [6.051, 6.814, 5.539], [0.709, 2.591, 10.515], [7.751, 3.126, 5.902], [7.179, 9.69, 11.299], [9.873, 8.223, 11.446], [1.057, 5.157, 11.224], [7.868, 3.669, 12.799], [1.903, 3.441, 6.988], [5.954, 5.09, 11.568], [0.908, 4.65, 6.465], [8.36, 6.043, 11.89], [4.61, 8.98, 11.891], [0.64, 10.018, 6.483], [0.274, 8.526, 5.992], [4.538, 0.976, 7.151], [0.832, 1.09, 9.969], [1.712, 7.989, 5.354], [8.359, 10.173, 12.275], [8.942, 0.744, 20.393], [2.195, 5.792, 23.155], [10.029, 5.61, 20.876], [10.168, 2.297, 22.948], [8.559, 8.829, 19.924], [2.196, 9.292, 23.158], [1.9, 3.971, 19.244], [2.099, 7.314, 19.725], [5.444, 0.967, 17.735], [7.184, 7.629, 19.185], [0.817, 2.196, 19.267], [3.661, 9.291, 24.555], [6.326, 0.548, 23.453], [7.441, 2.299, 23.156], [4.913, 5.797, 22.971], [6.326, 7.546, 23.454], [6.089, 4.379, 21.233], [4.956, 0.545, 24.928], [0.652, 1.101, 16.857], [7.772, 4.048, 24.972], [10.177, 9.437, 20.81], [5.926, 5.934, 19.12], [8.917, 3.829, 20.658], [7.438, 9.298, 23.158], [3.36, 0.076, 20.275], [3.661, 2.291, 24.555], [8.918, 2.296, 24.536], [10.21, 7.546, 24.903], [7.77, 0.549, 24.971], [10.167, 5.795, 22.948], [3.66, 5.791, 24.553], [4.913, 9.297, 22.972], [2.217, 0.9, 14.407], [2.111, 0.52, 18.898], [2.513, 7.541, 24.972], [0.36, 9.049, 15.52], [2.513, 4.041, 24.971], [4.957, 7.543, 24.929], [1.081, 0.541, 23.436], [3.218, 5.349, 19.872], [8.83, 9.216, 16.173], [1.081, 4.041, 23.434], [6.468, 2.747, 16.086], [2.513, 0.541, 24.976], [4.811, 6.005, 20.886], [8.918, 5.795, 24.536], [10.151, 2.221, 20.884], [8.987, 0.365, 15.014], [10.212, 4.043, 24.904], [0.732, 5.759, 19.326], [10.209, 0.546, 24.904], [4.957, 4.045, 24.93], [6.105, 7.586, 21.228], [4.914, 2.298, 22.972], [6.179, 0.292, 21.206], [9.696, 5.05, 14.224], [4.758, 9.315, 20.81], [3.908, 8.14, 19.139], [2.196, 2.29, 23.158], [7.166, 0.508, 19.374], [1.081, 7.542, 23.434], [8.917, 9.296, 24.536], [7.236, 4.377, 19.605], [7.44, 5.797, 23.157], [8.07, 0.112, 17.49], [0.919, 4.006, 21.26], [7.771, 7.546, 24.97], [6.326, 4.047, 23.454], [10.166, 9.296, 22.948], [1.839, 4.346, 17.353], [0.835, 0.56, 21.351], [10.457, 6.137, 16.495], [2.952, 8.09, 15.279], [1.502, 7.026, 13.203], [0.536, 7.511, 21.252], [2.91, 9.995, 17.328], [3.291, 2.405, 18.86], [6.903, 5.662, 14.135], [8.705, 7.57, 14.844], [8.876, 2.95, 15.309], [3.461, 2.509, 14.079], [6.966, 2.496, 19.12], [8.396, 6.139, 19.921], [1.58, 5.588, 15.734], [6.705, 0.945, 15.674], [1.072, 9.216, 19.335], [8.265, 5.968, 15.773], [0.151, 1.687, 15.152], [6.839, 9.56, 15.439], [3.717, 2.431, 16.204], [1.435, 3.37, 14.938], [4.107, 9.179, 10.367], [5.215, 1.072, 14.361], [4.83, 2.763, 17.688], [7.927, 7.671, 17.294], [2.387, 7.127, 17.536], [6.044, 9.297, 19.112], [7.819, 4.886, 17.253], [3.838, 8.352, 17.196], [4.744, 3.708, 13.779], [1.764, 9.076, 14.107], [2.64, 3.065, 12.151]]}, "structure_after_r2SCAN": {"cell_angstrom": [10.5, 10.5, 30.0], "elements": "O Si Si Si O O O Si O O O O O O O Si O O Si Si O O Si O O Si O O Si O Si O Si O Si O O O Si O O O O O Si Si O O O Si O O O O Si O O Si O O O O O Si O Si O Si Si Si O O O O Hf O O O Hf Hf O Hf O Hf Hf O O Hf O O O O Hf O O O O Hf Hf O O O Hf O O Hf O O O O Hf O Hf Hf O O Hf Hf Hf O O O O O O O O O Hf O O Hf Hf Hf Hf O O O O Hf O O O O O O O O O O O O U O O U U O U U O O O O O Te O O O O Te O U O", "tags": "000101011001010100111011011100010111100000010000100101010111101011000101121212111112222212121112122222221121222112121211212212111121221211222111111111111111111111111111111111", "positions_angstrom": [[7.743, 0.365, 5.358], [9.655, 6.299, 7.976], [7.18, 1.645, 6.233], [8.752, 7.23, 10.885], [1.966, 5.513, 5.56], [2.743, 3.908, 9.52], [10.245, 7.582, 7.191], [2.569, 9.22, 10.056], [2.068, 0.173, 10.638], [6.762, 8.245, 5.163], [7.498, 1.3, 7.811], [10.086, 0.192, 10.395], [8.402, 5.485, 7.326], [3.425, 9.363, 12.793], [0.429, 5.288, 7.898], [9.889, 9.81, 11.739], [3.124, 0.401, 6.584], [3.268, 7.054, 7.322], [1.944, 6.496, 11.696], [1.863, 3.73, 10.883], [3.427, 5.33, 14.975], [9.973, 4.476, 5.606], [4.874, 6.159, 11.118], [5.197, 7.488, 11.999], [5.882, 6.712, 7.15], [7.251, 5.147, 12.604], [7.441, 8.178, 10.776], [7.21, 10.496, 9.911], [1.796, 0.036, 7.454], [5.55, 1.588, 6.033], [4.544, 6.226, 7.908], [1.966, 7.834, 10.708], [3.195, 3.532, 8.0], [9.229, 6.696, 9.456], [9.242, 3.618, 13.724], [0.464, 10.084, 12.912], [10.281, 2.461, 13.204], [1.057, 1.199, 8.348], [6.973, 10.341, 8.36], [4.412, 6.795, 5.024], [4.245, 4.676, 7.526], [9.366, 8.758, 5.172], [4.045, 2.17, 8.109], [3.567, 7.6, 21.21], [7.913, 9.271, 5.752], [8.308, 4.665, 5.928], [7.144, 5.593, 5.125], [2.264, 9.379, 8.499], [3.41, 5.793, 11.662], [2.872, 6.86, 5.744], [5.365, 10.351, 8.002], [4.798, 6.38, 9.509], [7.734, 9.245, 7.401], [5.888, 9.972, 12.118], [6.051, 6.814, 5.539], [0.747, 2.59, 10.524], [7.751, 3.126, 5.902], [7.229, 9.704, 11.29], [9.914, 8.212, 11.458], [1.095, 5.172, 11.221], [7.933, 3.662, 12.775], [1.903, 3.441, 6.988], [5.999, 5.097, 11.566], [0.908, 4.65, 6.465], [8.4, 6.033, 11.866], [4.666, 8.984, 11.836], [0.64, 10.018, 6.483], [0.274, 8.526, 5.992], [4.538, 0.976, 7.151], [0.873, 1.093, 9.97], [1.712, 7.989, 5.354], [8.41, 10.186, 12.266], [9.142, 0.792, 20.329], [2.384, 5.844, 23.057], [10.219, 5.66, 20.781], [10.357, 2.349, 22.85], [8.735, 8.909, 19.828], [2.384, 9.344, 23.06], [2.095, 4.037, 19.147], [2.279, 7.357, 19.623], [5.618, 1.023, 17.566], [7.362, 7.676, 19.133], [1.018, 2.265, 19.162], [3.85, 9.343, 24.457], [6.514, 0.6, 23.356], [7.63, 2.351, 23.058], [5.102, 5.849, 22.873], [6.514, 7.598, 23.356], [6.279, 4.415, 21.138], [5.145, 0.597, 24.83], [0.719, 1.123, 16.792], [7.96, 4.1, 24.874], [10.367, 9.488, 20.722], [6.115, 5.974, 19.035], [9.119, 3.875, 20.549], [7.627, 9.35, 23.061], [3.555, 0.13, 20.167], [3.85, 2.343, 24.458], [9.107, 2.348, 24.438], [10.399, 7.599, 24.805], [7.959, 0.601, 24.873], [10.355, 5.848, 22.85], [3.849, 5.843, 24.455], [5.102, 9.349, 22.874], [2.303, 0.857, 14.368], [2.274, 0.566, 18.834], [2.702, 7.593, 24.874], [0.533, 9.086, 15.545], [2.702, 4.093, 24.873], [5.145, 7.595, 24.831], [1.27, 0.594, 23.338], [3.416, 5.395, 19.773], [9.0, 9.26, 16.155], [1.27, 4.093, 23.336], [6.6, 2.782, 15.899], [2.702, 0.593, 24.878], [4.998, 6.047, 20.797], [9.107, 5.847, 24.438], [10.352, 2.276, 20.789], [9.118, 0.392, 14.957], [10.4, 4.095, 24.806], [0.917, 5.801, 19.22], [10.397, 0.598, 24.806], [5.145, 4.097, 24.832], [6.292, 7.639, 21.123], [5.103, 2.35, 22.875], [6.364, 0.34, 21.114], [9.797, 5.092, 14.098], [4.944, 9.366, 20.718], [4.09, 8.205, 19.032], [2.385, 2.342, 23.06], [7.379, 0.545, 19.321], [1.269, 7.594, 23.336], [9.106, 9.348, 24.438], [7.429, 4.407, 19.523], [7.629, 5.849, 23.059], [8.264, 0.136, 17.436], [1.118, 4.059, 21.156], [7.96, 7.598, 24.872], [6.514, 4.099, 23.356], [10.355, 9.348, 22.85], [2.116, 4.447, 17.246], [1.041, 0.609, 21.23], [10.65, 6.093, 16.391], [3.084, 8.117, 15.176], [1.571, 7.026, 13.206], [0.729, 7.556, 21.147], [3.083, 10.054, 17.249], [3.5, 2.457, 18.758], [7.012, 5.669, 14.13], [8.894, 7.6, 14.793], [9.056, 3.013, 15.258], [3.615, 2.458, 13.99], [7.162, 2.528, 19.013], [8.583, 6.189, 19.844], [1.786, 5.605, 15.609], [6.854, 0.974, 15.589], [1.249, 9.261, 19.241], [8.461, 5.997, 15.708], [0.292, 1.714, 15.071], [6.995, 9.592, 15.407], [3.862, 2.563, 16.105], [1.596, 3.35, 14.891], [4.159, 9.174, 10.317], [5.247, 0.996, 14.36], [4.994, 2.814, 17.573], [8.125, 7.675, 17.225], [2.587, 7.177, 17.432], [6.224, 9.35, 19.014], [7.991, 4.92, 17.172], [4.014, 8.427, 17.121], [4.956, 3.554, 13.59], [1.86, 9.096, 14.065], [2.693, 3.114, 12.142]]}, "run_times": ["melt and quench of 2 cells with the learned potential PET-MAD, 64 runs (174 atoms): 2,227 to 6,177 s each on 4 vCPUs (AMD EPYC, Intel Xeon).", "r²SCAN relaxation, 127 runs (174 atoms): 573 to 6,241 s each on 16 vCPUs (AMD EPYC, Intel Xeon).", "HSE06 single point, 4 runs (174 atoms): 844 to 1,177 s each on 16 vCPUs (AMD EPYC)."]}